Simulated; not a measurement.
{"material": "amorphous SiO₂/largely crystalline HfO₂ with an oxide layer of 50% Nd and 50% P", "family": "dipole layers between amorphous silica and largely crystalline hafnia", "design": {"dopant": "Nd", "codopant": "P", "share": 50}, "added_cations_1e14_per_cm2": {"Nd": 3.63, "P": 3.63}, "method": "Learned potentials made this structure. NEP89 quenched the two films, and PET-MAD relaxed them, and then, with every mass set to 25 u, melted the middle of the stack at 5000 K, held it at 3200 K for 4.5 ps, cooled it to 1400 K in 9 ps and then to 100 K, and relaxed it. r²SCAN in our DFT code at 500 eV (PAW, Γ point, dipole correction) then relaxed it for up to 12 steps, towards 0.12 eV/Å. Atoms tagged 0 stayed where the potentials put them, and those tagged 2 moved as one body. The undoped stacks' and crystalline oxides' values were calculated beforehand in our DFT code, with the same PAW files. A threshold shift is the vacuum step of a blank, which is the same stack with a layer of HfO₂, less this stack's. The learned potential is poor for open 4f shells, so it melted La in place of Nd, and only the DFT relaxation tells the two apart. There Nd is trivalent, with its 4f electrons held in the core, so their levels are left out of the gap. In trials with P alone, no chain of bonds joined the silica to the hafnia in 3 of 16 cells. The shift of such a cell is that of two separate faces with the oxide between them, and not of a bonded gate stack.", "check_against_measurements": "This method missed its check: for six elements, differences between mean shifts were 0.32 V off, where 0.25 was allowed and predicting no change gives 0.44. That supports a large change's direction, and not its size. The other quantities are unchecked. No measured shift was compared for Nd. No measured shift was compared for P.", "limits": "There is no silicon channel, gate metal or fixed charge, and the layer was put at the interface by hand. The potentials have no explicit long-range electrostatics. PET-MAD's energies favour large dipoles more than r²SCAN's do, so it probably exaggerates differences between layers. The slab's free faces can set its gap. The melt's height is fixed by an assumed volume for each oxide, which the added thickness mostly repeats.", "note": "This is one small glass. Its step scatters from glass to glass by 0.6 to 1.2 V, depending on the layer, so only the mean of many is a prediction. A state's shares are as our DFT code divides it among the atoms, and another division would give other shares.", "caution": "Some of these results are doubtful; see the notes after them.", "zero_of_the_shifts": "The blank only adds HfO₂ to HfO₂, which should shift nothing, yet its vacuum step lies 0.26 ± 0.05 V from that of the stack with no layer, for an unknown cause. So the zero of these shifts is unsure by about that much, and those from the blank were mostly more negative than the measured ones.", "threshold_shift_of_all_cells_V": {"mean": -0.519, "standard_error": 0.081, "cells": 128, "mean_from_the_stack_with_no_layer": -0.254}, "r2SCAN": {"vacuum_step_hafnia_less_silica_eV": 1.863, "slab_gap_eV": 1.472, "highest_filled_state_shares": {"O": 0.95, "Si": 0.0, "Hf": 0.05, "Nd": 0.0, "P": 0.0}, "lowest_empty_state_shares": {"O": 0.52, "Si": 0.48, "Hf": 0.0, "Nd": 0.0, "P": 0.0}, "threshold_shift_V": -3.791, "largest_force_left_eV_per_angstrom": 0.109, "dopants": {"Nd": {"effective_coordination_number": 5.71, "oxygen_bond_angstrom": 2.393, "share_of_its_oxygens_on_Si": 0.33, "share_of_its_oxygens_on_Hf": 0.48}, "P": {"effective_coordination_number": 3.83, "oxygen_bond_angstrom": 1.536, "share_of_its_oxygens_on_Si": 0.27, "share_of_its_oxygens_on_Hf": 0.2}}, "Si_O_Si_bridges": 42, "oxygens_on_one_Si": 11, "O_O_bonds": 0}, "structure_from_the_learned_potentials": {"cell_angstrom": [10.5, 10.5, 30.0], "elements": "O O O O Si O O Si Si Si O O Si O O O O Si Si O O O O O Si Si O Si O O O O O Si Si Si O Si Si Si Si O O O O O O Si O O O O O O O O O O Si Si Si O O Si O O Si O O O Si O O O O O Hf O O Hf O O O O Hf O O O O O O O Hf O Hf O Hf O O Hf O O Hf Hf Hf Hf O Hf Hf O O Hf O O Hf O O O O O O Hf Hf O Hf O O O O O Hf Hf Hf O O Hf O Hf O O Hf O O O O O O O Nd Nd O P O O O O O P P O O O Nd O O Nd P O", "tags": "101101000001100010010001011001010111111110001101100101011110111010010001211112222122122111112211122211121112211212122121211121121212222212211222111111111111111111111111", "positions_angstrom": [[2.601, 5.768, 10.465], [8.428, 9.501, 7.482], [1.39, 2.556, 9.563], [0.068, 9.635, 17.967], [6.46, 1.243, 6.006], [8.963, 8.781, 12.053], [7.334, 5.438, 5.723], [0.918, 10.482, 6.52], [5.293, 10.36, 8.251], [8.407, 6.592, 6.181], [3.147, 2.494, 6.089], [9.68, 3.156, 14.84], [8.772, 9.639, 10.686], [2.041, 4.934, 6.059], [6.105, 4.55, 7.973], [6.341, 0.931, 7.598], [5.383, 0.057, 9.86], [0.314, 2.493, 8.333], [7.405, 8.448, 8.178], [1.496, 8.014, 9.946], [0.814, 1.424, 7.242], [8.409, 8.034, 5.351], [5.873, 8.886, 7.789], [4.982, 4.82, 10.405], [0.693, 5.272, 6.927], [5.527, 1.534, 10.512], [8.319, 0.757, 10.836], [3.574, 0.929, 6.134], [9.287, 2.164, 8.726], [4.109, 2.26, 9.936], [3.861, 0.274, 7.61], [5.631, 1.477, 12.098], [2.281, 0.068, 5.622], [1.118, 9.458, 9.347], [2.891, 2.773, 13.076], [9.65, 4.91, 11.521], [8.756, 6.045, 12.294], [1.302, 6.414, 9.752], [2.496, 1.622, 10.286], [8.95, 7.509, 13.124], [3.822, 5.413, 11.48], [7.872, 6.982, 7.673], [10.147, 10.115, 5.572], [5.003, 0.852, 5.336], [6.706, 2.467, 9.87], [10.205, 9.873, 9.979], [0.218, 3.897, 7.592], [8.368, 2.245, 10.102], [3.363, 4.118, 12.357], [9.927, 5.966, 6.156], [1.153, 6.205, 8.155], [4.565, 6.45, 12.369], [7.592, 0.254, 5.346], [10.483, 7.432, 13.831], [3.555, 4.084, 8.1], [2.426, 1.742, 11.889], [1.749, 3.022, 14.196], [8.835, 3.601, 10.893], [8.086, 5.652, 17.316], [6.264, 4.364, 6.341], [0.342, 3.938, 14.148], [2.232, 0.092, 9.829], [10.471, 5.724, 10.38], [4.898, 4.13, 9.013], [8.196, 2.534, 18.988], [6.743, 2.852, 5.891], [3.355, 4.049, 6.474], [9.289, 4.53, 17.256], [0.94, 9.397, 7.724], [4.732, 4.597, 5.786], [8.635, 9.6, 5.873], [7.721, 8.765, 9.762], [4.479, 9.576, 22.849], [5.766, 9.12, 18.523], [9.132, 9.616, 15.787], [5.432, 2.717, 18.901], [9.568, 4.24, 19.383], [7.248, 0.83, 24.608], [1.95, 9.574, 22.642], [0.708, 2.576, 24.231], [7.247, 7.832, 24.62], [7.732, 7.568, 14.138], [7.247, 4.325, 24.615], [4.804, 4.33, 24.657], [4.926, 0.702, 18.373], [4.804, 7.824, 24.66], [4.483, 2.578, 22.844], [8.349, 7.695, 20.696], [0.605, 0.668, 20.436], [8.341, 4.279, 21.042], [6.527, 0.762, 17.15], [3.357, 9.708, 19.069], [5.953, 2.577, 24.237], [9.726, 9.576, 22.852], [4.252, 4.358, 19.422], [8.276, 7.279, 17.386], [6.828, 2.535, 20.506], [4.806, 0.829, 24.66], [7.199, 6.085, 22.659], [5.951, 9.576, 24.24], [8.335, 9.678, 19.011], [3.066, 7.847, 20.982], [9.488, 0.909, 19.276], [0.702, 6.077, 24.233], [1.749, 2.606, 20.502], [2.055, 9.739, 20.554], [0.267, 2.601, 18.952], [3.365, 7.826, 23.128], [5.947, 6.077, 24.24], [10.37, 6.117, 19.188], [0.619, 4.347, 20.78], [8.612, 7.828, 23.142], [3.641, 1.172, 16.977], [7.197, 9.578, 22.655], [6.798, 6.039, 20.55], [4.482, 6.078, 22.84], [10.06, 4.33, 24.662], [2.857, 6.017, 19.161], [2.001, 7.83, 24.606], [3.057, 0.982, 21.057], [9.728, 6.08, 22.847], [1.489, 6.234, 20.523], [6.912, 9.468, 20.448], [0.652, 8.211, 20.247], [3.368, 4.328, 23.125], [5.862, 0.685, 20.352], [3.14, 4.207, 21.071], [1.954, 2.579, 22.642], [3.486, 7.653, 17.168], [2.001, 4.324, 24.6], [4.22, 7.767, 19.184], [3.37, 0.827, 23.126], [8.616, 4.329, 23.14], [10.061, 0.828, 24.66], [9.73, 2.58, 22.848], [0.706, 9.574, 24.232], [5.359, 6.051, 19.002], [8.618, 0.828, 23.137], [2.001, 0.824, 24.596], [5.767, 4.297, 20.868], [9.58, 7.97, 18.957], [1.952, 6.083, 22.647], [10.059, 7.825, 24.664], [7.203, 2.582, 22.654], [6.396, 1.028, 14.461], [1.006, 0.138, 15.845], [7.77, 5.372, 18.912], [5.739, 7.835, 20.751], [1.81, 2.201, 16.818], [6.897, 9.126, 16.328], [2.784, 3.039, 18.82], [0.798, 6.9, 15.094], [9.627, 1.173, 17.101], [6.245, 3.407, 13.681], [3.971, 5.644, 15.597], [2.305, 7.391, 14.881], [0.291, 7.288, 16.407], [3.68, 7.127, 15.77], [5.675, 2.01, 13.618], [0.834, 5.339, 14.882], [7.029, 5.108, 16.219], [4.119, 2.082, 13.912], [5.982, 5.877, 14.175], [0.194, 4.269, 12.563], [4.857, 7.893, 15.116], [7.832, 2.653, 16.308], [10.231, 10.298, 16.568], [8.347, 0.874, 21.003]]}, "structure_after_r2SCAN": {"cell_angstrom": [10.5, 10.5, 30.0], "elements": "O O O O Si O O Si Si Si O O Si O O O O Si Si O O O O O Si Si O Si O O O O O Si Si Si O Si Si Si Si O O O O O O Si O O O O O O O O O O Si Si Si O O Si O O Si O O O Si O O O O O Hf O O Hf O O O O Hf O O O O O O O Hf O Hf O Hf O O Hf O O Hf Hf Hf Hf O Hf Hf O O Hf O O Hf O O O O O O Hf Hf O Hf O O O O O Hf Hf Hf O O Hf O Hf O O Hf O O O O O O O Nd Nd O P O O O O O P P O O O Nd O O Nd P O", "tags": "101101000001100010010001011001010111111110001101100101011110111010010001211112222122122111112211122211121112211212122121211121121212222212211222111111111111111111111111", "positions_angstrom": [[2.54, 5.832, 10.352], [8.428, 9.501, 7.482], [1.357, 2.555, 9.568], [-0.253, 9.592, 17.731], [6.46, 1.243, 6.006], [8.864, 8.881, 12.022], [7.334, 5.438, 5.723], [0.918, 10.482, 6.52], [5.293, 10.36, 8.251], [8.407, 6.592, 6.181], [3.147, 2.494, 6.089], [9.526, 3.092, 14.745], [8.692, 9.72, 10.662], [2.041, 4.934, 6.059], [6.105, 4.55, 7.973], [6.341, 0.931, 7.598], [5.371, 0.041, 9.844], [0.314, 2.493, 8.333], [7.405, 8.448, 8.178], [1.299, 8.036, 9.968], [0.814, 1.424, 7.242], [8.409, 8.034, 5.351], [5.873, 8.886, 7.789], [4.889, 4.819, 10.394], [0.693, 5.272, 6.927], [5.438, 1.528, 10.474], [8.185, 0.819, 10.766], [3.574, 0.929, 6.134], [9.287, 2.164, 8.726], [4.005, 2.198, 9.927], [3.861, 0.274, 7.61], [5.514, 1.46, 12.049], [2.281, 0.068, 5.622], [1.029, 9.491, 9.363], [2.735, 2.859, 13.04], [9.486, 4.966, 11.448], [8.583, 6.135, 12.133], [1.201, 6.437, 9.746], [2.43, 1.608, 10.325], [8.761, 7.564, 13.031], [3.692, 5.442, 11.422], [7.872, 6.982, 7.673], [10.147, 10.115, 5.572], [5.003, 0.852, 5.336], [6.573, 2.505, 9.782], [10.109, 9.981, 9.922], [0.218, 3.897, 7.592], [8.265, 2.298, 10.032], [3.052, 4.186, 12.217], [9.927, 5.966, 6.156], [1.153, 6.205, 8.155], [4.386, 6.535, 12.267], [7.592, 0.254, 5.346], [10.269, 7.428, 13.717], [3.555, 4.084, 8.1], [2.325, 1.731, 11.916], [1.579, 3.053, 14.147], [8.663, 3.685, 10.777], [7.777, 5.556, 17.04], [6.264, 4.364, 6.341], [0.143, 3.94, 14.078], [2.165, 0.082, 9.839], [10.367, 5.722, 10.309], [4.898, 4.13, 9.013], [7.823, 2.445, 18.682], [6.743, 2.852, 5.891], [3.355, 4.049, 6.474], [9.002, 4.47, 17.012], [0.94, 9.397, 7.724], [4.732, 4.597, 5.786], [8.635, 9.6, 5.873], [7.692, 8.783, 9.741], [4.064, 9.501, 22.541], [5.406, 9.024, 18.241], [8.833, 9.504, 15.546], [5.051, 2.635, 18.579], [9.203, 4.161, 19.129], [6.833, 0.755, 24.3], [1.536, 9.499, 22.335], [0.293, 2.501, 23.923], [6.833, 7.757, 24.312], [7.482, 7.612, 13.961], [6.833, 4.25, 24.307], [4.39, 4.255, 24.349], [4.548, 0.63, 18.04], [4.39, 7.749, 24.352], [4.069, 2.503, 22.536], [7.956, 7.627, 20.371], [0.226, 0.578, 20.143], [7.928, 4.196, 20.735], [6.164, 0.677, 16.828], [3.007, 9.621, 18.782], [5.538, 2.502, 23.929], [9.312, 9.501, 22.544], [3.868, 4.285, 19.108], [7.98, 7.17, 17.074], [6.424, 2.453, 20.201], [4.391, 0.754, 24.352], [6.784, 6.01, 22.352], [5.537, 9.501, 23.933], [7.945, 9.583, 18.644], [2.672, 7.764, 20.68], [9.117, 0.803, 19.002], [0.288, 6.002, 23.925], [1.376, 2.527, 20.207], [1.685, 9.665, 20.254], [-0.117, 2.505, 18.665], [2.95, 7.752, 22.82], [5.533, 6.002, 23.933], [9.99, 6.039, 18.935], [0.228, 4.257, 20.5], [8.197, 7.753, 22.834], [3.237, 1.114, 16.699], [6.783, 9.503, 22.348], [6.407, 5.953, 20.249], [4.067, 6.004, 22.533], [9.646, 4.255, 24.354], [2.474, 5.946, 18.85], [1.586, 7.755, 24.299], [2.672, 0.917, 20.733], [9.313, 6.005, 22.54], [1.123, 6.141, 20.233], [6.528, 9.382, 20.137], [0.277, 8.136, 19.974], [2.953, 4.253, 22.817], [5.482, 0.602, 20.029], [2.739, 4.145, 20.75], [1.54, 2.504, 22.335], [3.168, 7.578, 16.911], [1.587, 4.249, 24.292], [3.848, 7.686, 18.927], [2.955, 0.752, 22.818], [8.201, 4.254, 22.832], [9.646, 0.753, 24.352], [9.316, 2.505, 22.54], [0.292, 9.499, 23.924], [4.989, 5.975, 18.69], [8.204, 0.753, 22.829], [1.586, 0.75, 24.288], [5.367, 4.216, 20.55], [9.252, 7.894, 18.696], [1.537, 6.008, 22.339], [9.644, 7.75, 24.356], [6.789, 2.508, 22.346], [6.481, 1.755, 14.296], [0.686, 0.05, 15.576], [7.387, 5.269, 18.603], [5.35, 7.755, 20.467], [1.347, 2.112, 16.612], [6.65, 9.043, 16.247], [2.378, 3.0, 18.497], [0.604, 6.91, 14.967], [9.314, 1.087, 16.815], [5.907, 3.817, 12.919], [3.801, 5.674, 15.27], [2.086, 7.393, 14.632], [0.124, 7.317, 16.28], [3.465, 7.135, 15.519], [5.574, 2.418, 13.342], [0.618, 5.349, 14.785], [6.769, 4.979, 15.906], [4.072, 2.347, 13.82], [5.806, 5.989, 14.013], [-0.014, 4.284, 12.494], [4.658, 7.951, 14.957], [7.59, 2.583, 16.232], [9.923, 10.207, 16.309], [7.952, 0.775, 20.681]]}, "notes_on_the_results": {"known_limit": "Where our DFT code holds a lanthanide's 4f shell in the core, it uses pslibrary's PAW files with an added f projector. That projector was set by agreement with VASP, so a repeat in VASP isn't wholly independent. "}, "run_times": ["melt and quench of 2 cells with the learned potential PET-MAD, 64 runs (168 atoms): 2,090 to 5,038 s each on 4 vCPUs (AMD EPYC, Intel Xeon).", "r²SCAN relaxation in our DFT code, 128 runs (168 atoms): 156 to 801 s each on 16 vCPUs (AMD EPYC, Intel Xeon).", "HSE06 single point in our DFT code, 4 runs (168 atoms): 459 to 855 s each on 16 vCPUs (AMD EPYC, Intel Xeon)."]}